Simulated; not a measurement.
{"formula": "Zr4CO", "space_group": "P2/m", "property": "surface energy and work function", "of": {"face": "(1 0 0)", "termination": "2 Zr, with CO at 1.31 Å beneath it as cut"}, "method": {"name": "r²SCAN on a slab", "program": "dft", "known_error": "In our r²SCAN tests on four faces of Fe and Ni, work functions were 0.25 to 1.0 eV too low, and Fe's mean surface energy matched measurement; other magnets' are untested."}, "notes": ["The slab was started in the crystal's magnetic order, and no other was tried at the face.", "The surface stress is rough: in our test on one face of a metal, it went from 0.8 to 1.9 N/m with the mesh and the thickness.", "The cut breaks 31.8 Zr–Zr (3.27 to 3.38 Å) bonds per nm², for the two new faces together.", "The slab is bare and stoichiometric. A learned potential (PET-OMat) chose its cut and starting positions, from which r²SCAN relaxed it. A reconstruction may have been missed, and no other thickness was tried."], "caution": "The crystal's structure or ground state is in some doubt; see the notes after the results.", "values": {"surface_energy_J_per_m2": 1.89, "work_function_eV": 4.26, "tensile_surface_stress_averaged_over_directions_N_per_m": 1.0, "outer_atoms_move_out_from_slab_middle_A": {"Zr": -0.06}}, "structure": {"cell": {"a": 5.304, "b": 3.318, "c": 5.691, "beta": 90.81}, "sites": [["Zr", "2m", 0.2469, 0, 0.6775], ["Zr", "2n", 0.2464, 0.5, 0.167], ["C", "1a", 0, 0, 0], ["O", "1f", 0, 0.5, 0.5]], "relaxed_in": "r²SCAN", "starting_structure": "a calculated one from the Alexandria database", "slab": {"atoms": 12, "thickness_A": 10.6, "surface_cell": {"a": 3.32, "b": 5.69, "gamma": 90.0}}}, "ground_state": {"method": "r²SCAN", "program": "dft", "energy_above_hull_meV_per_atom": 68, "magnetic_order": "ferromagnetic", "kind_of_order_is_decided_in_this_method": false}, "notes_on_the_results": {"notes": ["The remaining notes are on the crystal's structure and ground state.", "The magnetic order is undecided, since the lowest states are too close to rank with confidence. DFT often gives a metal weak moments that the real one lacks, so this one's may not be real."]}, "run_times": {"this_property": ["The learned potential PET-OMat, first guess at the structure, which DFT may not use (6 atoms): 6 s on 4 vCPUs (AMD EPYC).", "The learned potential PET-OMat, screening and relaxations of candidate slabs, 3 runs (at most 96 atoms): from 24 s (1 face) to 3.9 min (13 faces) on 16 vCPUs (AMD EPYC), summing to 5.1 min.", "r²SCAN relaxation in a fixed cell, 4 runs (spin-polarised, cell with vacuum): from 27 s (12 atoms, 77 k-points, 5 steps) to 2.2 min (24 atoms, 44 k-points, 6 steps) on 16 vCPUs (AMD EPYC), summing to 4.0 min.", "r²SCAN single point, 8 runs (spin-polarised): from 25 s (6 atoms, 2,210 k-points) to 95 s (24 atoms, 102 k-points, cell with vacuum) on 16 vCPUs, summing to 7.7 min.", "Together these used 4.5 vCPU-hours.", "These runs were for 4 cuts of its faces together."]}}